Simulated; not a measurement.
{"formula": "VNiP", "space_group": "P-62m", "property": "electric field gradients and quadrupole couplings", "method": {"name": "r²SCAN", "program": "our DFT code", "known_error": "In our tests on 74 crystals, none a known magnet or with a U, 83 quadrupole couplings lay typically 10% from the measured ones, but small ones can be far off, and in four salts with nearly degenerate d orbitals Fe's Mössbauer splittings were mostly 1.6 to 3 times too large."}, "notes": ["The gradients are for atoms at rest. Vzz is the tensor's principal value of largest size. A coupling is the size of eQVzz/h, for the isotope's tabulated quadrupole moment Q (Stone, IAEA, INDC(NDS)-0833, 2021). A site's number counts its element's sites in the structure's order.", "The gradient at Ni is less sure than the known error says. In our repeats of gradients over 0.3 × 10²¹ V/m² that passed our other checks, our DFT code's and VASP's sizes differed by over a quarter at 17 of 48 sites of Ni and 12 of 44 of Ir, against 4% of all others.", "The remaining notes are on the crystal's structure and ground state.", "r²SCAN can give a metal moments that are too large, or that the real one lacks, and can choose the wrong order."], "caution": "Some of these results are doubtful; see the notes after them.", "structure": {"cell": {"a": 5.837, "c": 3.576}, "sites": [["V", "3f", 0.4097, 0, 0], ["Ni", "3g", 0.7449, 0, 0.5], ["P", "1a", 0, 0, 0], ["P", "2d", "1/3", "2/3", 0.5]], "relaxed_in": "r²SCAN", "starting_structure": "a calculated one from the Open Quantum Materials Database"}, "values": {"sites": {"V": {"Vzz_1e21_V_per_m2": -3.38, "asymmetry": 0.12, "Vzz_axis": "at right angles to c (towards a neighbouring P)", "isotope": "51V", "quadrupole_coupling_size_MHz": 4.26, "highest_NQR_line_MHz": 0.911}, "Ni": {"Vzz_1e21_V_per_m2": 1.29, "asymmetry": 0.45, "isotope": "61Ni", "quadrupole_coupling_size_MHz": 5.07, "highest_NQR_line_MHz": 2.62}, "P1": {"Vzz_1e21_V_per_m2": 2.89, "asymmetry": 0.29}, "P2": {"Vzz_1e21_V_per_m2": -1.02, "asymmetry": 0.56}}}, "ground_state": {"method": "r²SCAN", "program": "our DFT code", "energy_above_hull_meV_per_atom": 18, "magnetic_order": "antiferromagnetic", "kind_of_order_is_decided_in_this_method": false}, "notes_on_the_results": {"notes": ["Among the atoms of V, Vzz lies along 3 different directions.", "By Löwdin's projections, V's d orbitals hold 4.09 electrons, and dxy + dx²−y² − (dxz + dyz)/2 − dz² is −0.17, with z along the axis of Vzz. These counts move charge from anions to cations, so they compare only between sites with like neighbours, and to about 0.03 electron. A positive imbalance makes Vzz more positive, but uneven p orbitals, which aren't counted, often outweigh it.", "At Ni, P1 and P2, a coarser mesh of k-points may change the gradient by up to a quarter, or by 0.04 × 10²¹ V/m² where it is small.", "The gradients are those of the magnetic state, whose order, uneven filling of the orbitals or slight distortion can give a site a gradient or an asymmetry that the structure's symmetry forbids. Where it makes a site's atoms differ, the largest is given. Vzz runs from −3.38 to −1.69 at V and from +0.74 to +1.29 at Ni. An NQR line leaves out the hyperfine field of that order, which would split it.", "The remaining notes are on the crystal's structure and ground state.", "The crystal lies 18 meV per atom above another structure of this formula, one from the Materials Project in space group Pnma.", "The magnetic order is undecided, since the lowest states are too close to rank with confidence.", "In its magnetic order, a distortion shifts atoms by up to 0.03 Å, which is averaged out in the structure that is given."]}, "run_times": {"this_property": ["Our DFT code, r²SCAN single point with electric field gradients, 2 runs (18 atoms, spin-polarised): 1.9 min (576 k-points) and 2.6 min (1,152 k-points) on 16 vCPUs (AMD EPYC).", "Our DFT code, r²SCAN single point (18 atoms, 700 k-points, spin-polarised): 3.0 min on 16 vCPUs (AMD EPYC).", "Together these used 2.0 vCPU-hours."]}}